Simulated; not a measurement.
{"formula": "TiV2Sn", "space_group": "P4_2/mmc", "property": "magnetic ground state among collinear orders", "method": {"name": "r²SCAN", "program": "dft", "known_error": "On metals of V to Ni other than oxides and halides in our tests, it told rightly whether a magnet has a net moment or is an antiferromagnet in 82 of 96, made strong magnets' net moments 14% too large on average, and gave moments to 13 of 22 that have no magnetic order. Its competing phases and elements may have used any of our builds. Put on one zero, their energies agreed within 0.13 meV per atom in nine of ten, but about one magnetic run in fifty ended in another state."}, "notes": ["The moments are spins alone, and a site's is that within a sphere whose radius is about 0.4 of its atom's shortest bond.", "The values with spin–orbit coupling rest on a further run, with no atom moved and the spins started along c. All the others leave it out.", "Plain r²SCAN's moments in the antiferromagnetic metals that we tested were about right where the measured ones are large, but 1 to 2 μB too high where those are about 2 μB or less. Plain r²SCAN also gives moments, small or large, to many metals that have no magnetic order.", "r²SCAN's large moments on V made several metals' volumes over 5% too large in our tests."], "caution": "Some of these results are doubtful; see the notes after them.", "structure": {"cell": {"a": 5.107, "c": 5.141}, "sites": [["Ti", "2e", 0, 0, 0.25], ["V", "4k", 0.2436, 0.5, 0.5], ["Sn", "2c", 0, 0.5, 0]], "relaxed_in": "r²SCAN", "starting_structure": "a calculated one from the Open Quantum Materials Database"}, "values": {"magnetic_order": "antiferromagnetic", "kind_of_order_is_decided_in_this_method": true, "net_moment_μB_per_formula_unit": 0.0, "site_moments_μB": {"V": [1.77, -1.77]}, "with_spin_orbit": {"sizes_of_spin_moments_μB": {"V": 1.77}}, "without_it_on_the_same_k_points": {"sizes_of_spin_moments_μB": {"V": 1.77}}, "list_of_orders": [{"order": "the ground state's order (spins opposed in all of the V–V pairs at 2.49 Å, all at 2.62 Å, half at 3.17 Å and none at 5.14 Å)", "energy_meV_per_magnetic_atom": -146}, {"order": "spins opposed in all of the V–V pairs at 2.49 Å, all at 2.62 Å, half at 3.17 Å and all at 5.14 Å", "energy_meV_per_magnetic_atom": -145}, {"order": "spins opposed in all of the V–V pairs at 2.49 Å, none at 2.62 Å, all at 3.17 Å and none at 5.14 Å", "energy_meV_per_magnetic_atom": -114}, {"order": "spins opposed in none of the V–V pairs at 2.49 Å, none at 2.62 Å, all at 3.17 Å and none at 5.14 Å (1.0 μB on V)", "energy_meV_per_magnetic_atom": -13.5}, {"order": "parallel spins (0.3 μB on Ti and 0.6 μB on V)", "energy_meV_per_magnetic_atom": 0}]}, "ground_state": {"method": "r²SCAN", "program": "dft", "energy_above_hull_meV_per_atom": 118}, "notes_on_the_results": {"notes": ["By their coarse meshes of k-points, the list's energies can be several meV off.", "The crystal lies 118 meV per atom above another structure of this formula, one from our own calculations in space group Fm-3m.", "Spins are opposed in all of the V–V pairs at 2.49 Å and in all at 2.62 Å. The spins form alternating (110) layers, 1.9 Å apart.", "This is the lowest state found from 29 collinear starts. The list's distances and energies, per V, are from rougher runs with fewer k-points, on one structure close to the final one. With the two compared states relaxed and with the full k-points, this state lies 130 meV per V below parallel spins. The list leaves out further states, from +9.4 up.", "In its magnetic order, a distortion strains the crystal by up to 1.6% and shifts atoms by up to 0.08 Å, which is averaged out in the structure that is given."]}}